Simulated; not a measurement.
{"formula": "Sr2PdIn", "space_group": "R3m", "property": "Bader charges", "method": {"name": "r²SCAN+rVV10, with Bader's analysis of the density", "program": "our DFT code", "known_error": "In our tests on over 100 crystals, our DFT code's and VASP's mean charges of an element differed by 0.01 e in the median, and by about 0.3 e at most, in perchlorates, where our DFT code's match a calculation with all the electrons."}, "notes": ["Sites are numbered by element in the order of the structure's list, and are given only where an element's atoms differ by 0.05 e or more.", "A Bader charge is not an oxidation state: in a salt it's usually smaller, and in an alloy it also counts how the atoms share the space.", "Our own script averages the atoms' charges, and gives any maximum of the density on a bond between two like atoms of a non-metal or metalloid to those atoms.", "Electrons between the atoms, as in an electride, count as an atom's unless the density has a maximum there."], "values": {"mean_charges_e": {"Sr": 1.06, "Pd": -1.4, "In": -0.72}, "charges_of_unlike_sites_e": {"Sr1": 1.03, "Sr2": 1.09}, "mean_basin_volumes_Å3": {"Sr": 35.0, "Pd": 35.5, "In": 40.6}}, "structure": {"cell": {"a": 4.651, "c": 23.405}, "sites": [["Sr", "3a", 0, 0, 0], ["Sr", "3a", 0, 0, 0.1741], ["Pd", "3a", 0, 0, 0.4197], ["In", "3a", 0, 0, 0.7538]], "relaxed_in": "r²SCAN+rVV10", "starting_structure": "a calculated one from the Alexandria database"}, "ground_state": {"method": "r²SCAN+rVV10", "program": "our DFT code", "energy_above_hull_meV_per_atom": 114, "magnetic_order": "none"}, "run_times": {"this_property": ["Our DFT code, r²SCAN+rVV10 single point with Bader charges (4 atoms, 1,372 k-points): 59 s on 4 vCPUs (Intel Xeon)."]}}